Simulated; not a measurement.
{"formula": "MgHg4Te5", "space_group": "I-4m2", "property": "surface energy and band edges", "of": {"face": "(0 0 1)", "terminations": ["half a plane of Hg, with Te at 1.63 Å, Hg at 3.27 Å, Te at 4.90 Å, Hg at 6.53 Å, Te at 8.17 Å and Mg at 9.73 Å beneath it as cut", "half a plane of Hg, with Te at 1.63 Å, Hg at 3.26 Å, Te at 4.91 Å and Mg at 6.47 Å beneath it as cut"]}, "method": {"name": "r²SCAN+rVV10 on a slab, with HSE06 for the band edges that are marked so", "program": "dft", "known_error": "In our tests on ten faces, ionisation energies were on average 0.4 eV off in HSE06 and 0.8 in r²SCAN, and up to 1.1 and 1.7 too low (MgO), and seven faces' affinities 0.3 and 0.4 eV off on average, and up to 0.9 and 1.2; the surface energy is untested."}, "notes": ["The cut leaves half of one plane on each side, and a face that ends in a whole plane can have very different values.", "The cut breaks 9.4 Hg–Te (2.82 to 2.83 Å) bonds per nm², for the two new faces together.", "The slab's two sides differ, so its energy and stress are their means, and any pair of numbers is in the order of the terminations.", "The slab is bare and stoichiometric. A learned potential (PET-OMat) chose its cut and starting positions, from which r²SCAN+rVV10 relaxed it, with its middle held. A reconstruction may have been missed.", "The remaining notes are on the crystal's structure and ground state.", "With spin–orbit coupling a gap in r²SCAN+rVV10 is usually too narrow, so it needn't be nearer the real one than the gap without."], "caution": "Some of these results are doubtful; see the notes after them.", "structure": {"cell": {"a": 4.612, "c": 32.401}, "sites": [["Mg", "2a", 0, 0, 0], ["Hg", "4e", 0, 0, 0.1996], ["Hg", "4e", 0, 0, 0.401], ["Te", "2c", 0, 0.5, 0.25], ["Te", "4f", 0, 0.5, 0.0481], ["Te", "4f", 0, 0.5, 0.6493]], "relaxed_in": "r²SCAN+rVV10", "starting_structure": "a calculated one from the Materials Project", "slab": {"atoms": 40, "thickness_A": 32.4, "surface_cell": {"a": 6.52, "b": 6.52, "gamma": 90.0}}}, "values": {"mean_surface_energy_J_per_m2": 0.23, "ionisation_energy_eV": [5.0, 4.98], "electron_affinity_eV": [4.9, 4.88], "ionisation_energy_hse06_eV": [5.19, 5.17], "electron_affinity_hse06_eV": [4.7, 4.68], "mean_tensile_surface_stress_averaged_over_directions_N_per_m": 0.3, "outer_atoms_move_out_from_slab_middle_A": [{"Hg": -1.41}, {"Hg": -1.39}]}, "ground_state": {"method": "r²SCAN+rVV10", "program": "dft", "energy_above_hull_meV_per_atom": 7, "magnetic_order": "none"}, "notes_on_the_results": {"notes": ["Relaxing moves Hg atoms by up to 1.4 Å, so the values are of a face that has rearranged, and may no longer end as it was cut.", "The values leave out spin–orbit coupling, which takes the crystal's gap from 0.10 to 0.00 eV, and can move both band edges. If it inverts the bands, the real face may have states that cross the gap.", "Another cut of this face gives 0.24 J/m², as the mean of its two sides.", "The remaining notes are on the crystal's structure and ground state.", "In r²SCAN+rVV10, a gap as narrow as this crystal's is often half the real one, or less."]}, "run_times": {"this_property": ["The learned potential PET-OMat, first guess at the structure, which DFT may not use (10 atoms): 7 s on 4 vCPUs (AMD EPYC).", "The learned potential PET-OMat, screening and relaxations of candidate slabs, 4 runs (at most 128 atoms): from 45 s (1 face) to 5.9 min (14 faces) on 16 vCPUs (AMD EPYC), summing to 8.7 min.", "r²SCAN+rVV10 single point, 17 runs: from 24 s (50 atoms, 3 k-points, cell with vacuum) to 4.4 min (50 atoms, 48 k-points, cell with vacuum) on 16 vCPUs (AMD EPYC), summing to 26 min.", "r²SCAN+rVV10 single point, 2 runs (20 atoms, 9 k-points, cell with vacuum): 42 to 43 s each on 4 vCPUs (AMD EPYC).", "r²SCAN+rVV10 single point (20 atoms, 75 k-points): 4 s on one H100 GPU.", "r²SCAN+rVV10 single point, 4 runs: from 30 s (10 atoms, 112 k-points) to 97 s (20 atoms, 25 k-points, cell with vacuum) on 4 vCPUs, summing to 3.5 min.", "r²SCAN+rVV10 single point, 2 runs (50 atoms, cell with vacuum): 50 s (7 k-points) and 65 s (10 k-points) on 16 vCPUs (AMD EPYC).", "r²SCAN+rVV10 relaxation in a fixed cell, 2 runs (cell with vacuum): 32 s (20 atoms, 16 k-points, 5 steps) and 70 s (50 atoms, 4 k-points, 7 steps) on 16 vCPUs (AMD EPYC).", "r²SCAN+rVV10 relaxation in a fixed cell (50 atoms, 5 k-points, cell with vacuum, 5 steps): 6 s on one H100 GPU.", "r²SCAN+rVV10 relaxation in a fixed cell, 5 runs (cell with vacuum): from 35 s (20 atoms, 16 k-points, 5 steps) to 2.5 min (80 atoms, 5 k-points, 6 steps) on 16 vCPUs, summing to 7.0 min.", "r²SCAN+rVV10 single point with band energies, 4 runs (cell with vacuum): from 74 s (40 atoms, 25 k-points, bands at 13 k-points) to 4.7 min (80 atoms, 7 k-points, bands at 13 k-points) on 16 vCPUs (AMD EPYC), summing to 12 min.", "r²SCAN+rVV10 single point with band energies, 2 runs (10 atoms, bands at 1 k-point): 13 s (49 k-points) and 18 s (81 k-points) on 4 vCPUs (AMD EPYC).", "HSE06 single point with band energies (10 atoms, 49 k-points, bands at 1 k-point): 27 s on 16 vCPUs (AMD EPYC).", "HSE06 single point with band energies (10 atoms, 49 k-points, bands at 3 k-points): 34 s on 16 vCPUs (AMD EPYC).", "HSE06 single point, 4 runs (cell with vacuum): from 68 s (20 atoms, 9 k-points) to 5.0 min (50 atoms, 4 k-points) on 16 vCPUs (AMD EPYC), summing to 12 min.", "Together these used 19 vCPU-hours and 10 s of an H100.", "These runs were for 6 cuts of its faces together."]}}